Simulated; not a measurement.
{"formula": "Sc3Co2RuSn3", "space_group": "P-62m", "property": "altermagnetism and spin splitting", "method": {"name": "r²SCAN", "program": "dft", "known_error": "Its classing of a given order agreed with a second analysis for all 137 antiferromagnets in our tests, so it is as sure as the calculated order and structure."}, "notes": ["The values leave out spin–orbit coupling.", "The remaining notes are on the crystal's structure and ground state.", "r²SCAN puts the magnetic metals Cr, Fe and Co too low in energy beside many of their compounds, so one that has been made can seem unstable, most of all where that element is among its competing phases.", "r²SCAN can give a metal moments that are too large, or that the real one lacks, and can choose the wrong order."], "caution": "The crystal's structure or ground state is in some doubt; see the notes after the results.", "structure": {"cell": {"a": 7.46, "c": 3.364}, "sites": [["Sc", "3f", 0.3867, 0, 0], ["Co", "2d", "1/3", "2/3", 0.5], ["Ru", "1a", 0, 0, 0], ["Sn", "3g", 0.7127, 0, 0.5]], "relaxed_in": "r²SCAN", "starting_structure": "a calculated one from the Alexandria database"}, "values": {"is_altermagnet": false, "largest_spin_moment_within_a_sphere_μB": 1.27, "best_other_order_less_best_altermagnet_meV_per_magnetic_atom": -4.5}, "ground_state": {"method": "r²SCAN", "program": "dft", "energy_above_hull_meV_per_atom": 63, "magnetic_order": "antiferromagnetic"}, "notes_on_the_results": {"notes": ["In the calculated order, spins are parallel out to 3.36 Å, and opposed in 2/3 of the Co–Co pairs at 4.31 Å and in 2/3 at 5.47 Å. The real crystal's pattern can be another.", "It isn't an altermagnet, since a translation takes one spin's atoms to the other's, which makes the two spins' bands the same at every k-point. Of the orders that were searched, the best altermagnet lies 4.5 meV per Co higher. That compares the best order of each sort on the structure and k-points of the search's rougher runs, and so leaves out what each gains by relaxing.", "The remaining notes are on the crystal's structure and ground state.", "In its magnetic order, a distortion shifts atoms by up to 0.02 Å, which is averaged out in the structure that is given."]}}